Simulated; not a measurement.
{"material": "P-6m2 LiPd(10-11) on P2₁3 PtAl(100)", "family": "joints between two conductors", "design": {"substrate": "PtAl", "film": "LiPd", "fit": 1}, "method": "One abrupt interface between two stoichiometric slabs in vacuum, at 0 K, with the film strained to the substrate. Indices are on the axes of each space group's standard setting. Each crystal was relaxed beforehand in r²SCAN+rVV10 in VASP. The learned potential PET-MAD ranked its faces and endings, and with D3 chose the arrangement, and but for magnetic metals and some other magnets set the film's thinning and inner displacements and each slab's far face, which DFT holds as they are. r²SCAN+rVV10 in our DFT code (PAW, 480 eV, dipole correction) relaxed up to 6 Å on each side of the interface, and the same atoms of each slab alone, for up to three pairs of endings. The values are those of the pair with the highest work of separation less the cost of its two cuts, which is the potential's less what the bare slabs gain in DFT.", "check_against_measurements": {"summary": "The works were compared with published values for 30 pairs. The 6 pairs of solid elements, whose values rest on estimated surface energies, were 0.27 J/m² off (root mean square), but the 24 of a metal on a carbide, nitride or boride, mostly measured as liquid drops and then raised by 28% (the median by which the solid metals' calculated surface energies exceed their liquids' measured surface tensions), were 1.3 J/m² too high on average, and their differences hardly beat predicting none (1.15 against 1.26 J/m²). The work functions of 41 faces, nearly all of elements, were 0.31 eV off, and 0.11 eV too low on average. Works between other compounds, and the distance, are unchecked. About a fifth of the library was added after this comparison: most of its magnets, ordered alloys and semimetals, every crystal of over 24 atoms, and those with Pr, Nd or a noble gas.", "properties": {"work of separation": {"bar": "missed, with an error in a change of 1.18 J/m², against a bar of 0.45 and 1.44 for predicting no change", "least_change_taken_as_resolved": "1.45 J/m²"}, "contact potential": {"bar": "missed, with an error in a change of 0.41 eV, against a bar of 0.30 and 0.82 for predicting no change", "least_change_taken_as_resolved": "0.45 eV"}}}, "warnings": ["Nothing tests how far the two crystals would react in time, or whether this interface could be grown. Other faces, endings or oxygen contents can give very different values."], "substrate": {"formula": "PtAl", "space_group": "P2_13", "lattice_lengths_A": [4.869, 4.869, 4.869], "face": "(100)", "cells_in_the_ending": 1, "outer_planes_before_relaxing": "PtAl, PtAl at 0.9 Å, PtAl at 2.4 Å", "on_the_relaxed_bare_face": "each element's outermost atom lies at a depth of 0.0 Å for Al and 0.0 Å for Pt", "bare_work_function_eV": 4.55}, "film": {"formula": "LiPd", "space_group": "P-6m2", "lattice_lengths_A": [2.76, 2.76, 4.127], "face": "(10-11)", "cells_in_the_ending": 1, "outer_planes_before_relaxing": "Li, Pd at 0.3 Å, Li at 2.1 Å, Pd at 2.4 Å", "on_the_relaxed_bare_face": "each element's outermost atom lies at a depth of 0.0 Å for Li and 0.6 Å for Pd", "note": "The lattice lengths are the unstrained crystal's, and the bare levels the strained film's.", "bare_work_function_eV": 3.67}, "fit": "7 cells of LiPd(10-11) on 4 of PtAl(100), with [10-1-2] along [010], in 94.8 Å² and 164 atoms; the film is strained by +2.1% and +0.8% in the plane and −1.4% along its normal", "values": {"work_of_separation_J_per_m2": 2.53, "shortest_distance_across_A": 2.43, "contact_potential_eV": -0.88}, "standard_errors": {}, "definitions": {"work_of_separation_J_per_m2": "The energy to part the interface into two relaxed slabs, with the film still strained.", "shortest_distance_across_A": "The shortest distance between an atom of the substrate and one of the film.", "contact_potential_eV": "The film's work function less the substrate's, on the bare faces that join."}, "search": ["the learned potential PET-MAD, with D3's dispersion, relaxed 32 placings, and has a work of separation of 2.92 J/m² for this one", "PtAl ends, before relaxing and in one cell of its face, in PtAl, PtAl at 0.9 Å, PtAl at 2.4 Å", "LiPd ends, before relaxing and in one cell of its face, in Li, Pd at 0.3 Å, Li at 2.1 Å, Pd at 2.4 Å"], "other_endings": [], "bonding": "shortest distance across 2.43 Å (Li–Pt, the film's atom first); contacts within 1.17 times their covalent radii and 0.7 Å of both atoms' shortest: Li–Pt 11.6 per nm² at 2.43–3.02 Å, Pd–Al 8.4 per nm² at 2.45–2.89 Å, Li–Al 7.4 per nm² at 2.50–2.76 Å, Pd–Pt 9.5 per nm² at 2.70–3.01 Å", "structure": {"cell_A": [[-9.738, 0.0, 0.0], [-4.869, -9.738, 0.0], [0.0, 0.0, 35.84]], "symbols": "Pt Al Al Pt Pt Al Al Pt Pt Al Al Pt Pt Al Al Pt Pt Al Al Pt Pt Al Al Pt Pt Al Al Pt Pt Al Al Pt Pt Al Al Pt Pt Al Al Pt Pt Al Al Pt Pt Al Al Pt Pt Al Al Pt Pt Al Al Pt Pt Al Al Pt Pt Al Al Pt Pt Al Al Pt Pt Al Al Pt Pt Al Al Pt Pt Al Al Pt Pd Li Pd Li Pd Li Pd Li Pd Li Pd Li Pd Li Pd Li Pd Li Pd Li Pd Li Pd Li Pd Li Pd Li Pd Li Pd Li Pd Li Pd Li Pd Li Pd Li Pd Li Pd Li Pd Li Pd Li Pd Li Pd Li Pd Li Pd Li Pd Li Pd Li Pd Li Pd Li Pd Li Pd Li Pd Li Pd Li Pd Li Pd Li Pd Li Pd Li Pd Li Pd Li", "substrate_atoms": 80, "positions_from_the_learned_potential_A": [[-7.76, -2.01, 6.67], [-5.36, -2.89, 6.62], [-7.72, -4.42, 7.35], [-5.28, -0.46, 7.44], [-9.27, -2.92, 9.04], [-6.82, -1.96, 8.98], [-9.28, -0.48, 9.88], [-6.85, -4.41, 9.89], [-7.77, -1.97, 11.4], [-5.33, -2.89, 11.4], [-7.77, -4.41, 12.31], [-5.33, -0.47, 12.32], [-9.28, -2.92, 13.82], [-6.84, -1.97, 13.83], [-9.26, -0.48, 14.72], [-6.82, -4.4, 14.7], [-7.8, -1.99, 16.24], [-5.35, -2.95, 16.35], [-7.71, -4.42, 17.1], [-5.31, -0.51, 17.17], [-2.89, -2.01, 6.67], [-10.22, -2.89, 6.62], [-2.85, -4.42, 7.35], [-0.42, -0.46, 7.44], [-4.4, -2.92, 9.04], [-1.95, -1.96, 8.98], [-4.41, -0.48, 9.88], [-11.72, -4.41, 9.89], [-2.9, -1.97, 11.4], [-10.2, -2.89, 11.4], [-2.9, -4.41, 12.3], [-0.46, -0.47, 12.31], [-4.41, -2.91, 13.82], [-1.97, -1.97, 13.83], [-4.4, -0.49, 14.77], [-11.69, -4.39, 14.7], [-2.9, -2.02, 16.27], [-10.21, -2.88, 16.38], [-2.92, -4.48, 17.06], [-0.43, -0.39, 17.1], [-7.76, -6.88, 6.67], [-5.36, -7.76, 6.62], [-7.72, -9.29, 7.35], [-5.28, -5.33, 7.44], [-9.27, -7.79, 9.04], [-6.82, -6.83, 8.98], [-9.28, -5.35, 9.88], [-6.85, -9.28, 9.89], [-7.77, -6.84, 11.4], [-5.33, -7.76, 11.4], [-7.78, -9.27, 12.3], [-5.33, -5.34, 12.31], [-9.28, -7.78, 13.83], [-6.85, -6.83, 13.83], [-9.27, -5.34, 14.78], [-6.85, -9.27, 14.69], [-7.8, -6.86, 16.26], [-5.35, -7.78, 16.27], [-7.77, -9.33, 17.08], [-5.31, -5.41, 17.12], [-12.62, -6.88, 6.67], [-10.22, -7.76, 6.62], [-12.59, -9.29, 7.35], [-10.15, -5.33, 7.44], [-4.4, -7.79, 9.04], [-11.69, -6.83, 8.98], [-4.41, -5.35, 9.88], [-11.72, -9.28, 9.89], [-12.64, -6.84, 11.4], [-10.2, -7.76, 11.4], [-12.64, -9.28, 12.3], [-10.2, -5.34, 12.32], [-4.41, -7.77, 13.81], [-11.7, -6.83, 13.83], [-4.38, -5.35, 14.74], [-11.67, -9.26, 14.69], [-12.61, -6.89, 16.26], [-10.2, -7.79, 16.42], [-12.62, -9.31, 17.03], [-10.17, -5.26, 17.16], [-8.26, -7.96, 29.22], [-5.66, -7.96, 29.2], [-6.97, -9.35, 27.28], [-14.11, -9.35, 27.0], [-5.73, -7.96, 25.26], [-7.95, -9.35, 24.95], [-14.21, -9.35, 23.22], [-6.68, -7.97, 22.93], [-8.0, -9.34, 21.25], [-5.39, -9.32, 20.72], [-6.68, -7.89, 18.81], [-9.14, -9.17, 19.19], [-3.39, -6.57, 29.22], [-10.53, -6.57, 29.2], [-11.84, -7.96, 27.28], [-9.24, -7.96, 27.0], [-10.6, -6.57, 25.26], [-12.82, -7.96, 24.95], [-9.32, -7.97, 23.26], [-11.56, -6.56, 22.96], [-12.97, -7.92, 21.22], [-10.37, -7.83, 20.98], [-11.69, -6.56, 19.06], [-4.15, -7.68, 18.71], [-3.39, -3.79, 29.22], [-10.53, -3.79, 29.2], [-11.84, -5.18, 27.28], [-9.24, -5.18, 27.0], [-10.6, -3.79, 25.26], [-3.09, -5.18, 24.95], [-9.33, -5.19, 23.23], [-11.54, -3.77, 22.92], [-3.11, -5.18, 21.3], [-10.28, -5.19, 20.83], [-1.93, -3.72, 19.16], [-4.19, -5.07, 19.25], [-8.26, -5.18, 29.22], [-5.66, -5.18, 29.2], [-6.97, -6.57, 27.28], [-4.38, -6.57, 27.0], [-5.73, -5.18, 25.26], [-7.95, -6.57, 24.95], [-4.46, -6.56, 23.26], [-6.7, -5.18, 22.89], [-8.07, -6.62, 21.21], [-5.46, -6.63, 20.95], [-6.86, -5.15, 19.33], [-8.87, -6.59, 18.8], [-3.39, -1.01, 29.22], [-0.79, -1.0, 29.2], [-2.1, -2.4, 27.28], [-9.24, -2.39, 27.0], [-0.86, -1.01, 25.26], [-3.09, -2.39, 24.95], [-9.33, -2.39, 23.27], [-1.83, -0.98, 22.93], [-3.23, -2.41, 21.21], [-10.35, -2.28, 21.0], [-2.04, -0.99, 19.17], [-4.1, -2.28, 18.72], [-8.26, -2.4, 29.22], [-5.66, -2.4, 29.2], [-6.97, -3.79, 27.28], [-4.38, -3.79, 27.0], [-5.73, -2.4, 25.26], [-7.95, -3.78, 24.95], [-4.47, -3.79, 23.25], [-6.7, -2.38, 22.96], [-8.09, -3.73, 21.24], [-5.5, -3.68, 20.93], [-6.69, -2.46, 18.82], [-9.15, -3.68, 19.02], [-13.13, -9.35, 29.22], [-10.53, -9.35, 29.2], [-6.97, -1.01, 27.28], [-4.38, -1.0, 27.0], [-10.6, -9.35, 25.26], [-7.95, -1.0, 24.95], [-4.47, -1.0, 23.24], [-11.56, -9.34, 22.9], [-8.02, -1.02, 21.25], [-5.43, -1.06, 20.86], [-11.7, -9.3, 19.29], [-8.83, -1.16, 18.95]], "relaxed_positions_A": [[-7.76, -2.01, 6.67], [-5.36, -2.89, 6.62], [-7.72, -4.42, 7.35], [-5.28, -0.46, 7.44], [-9.27, -2.92, 9.04], [-6.82, -1.96, 8.98], [-9.28, -0.48, 9.88], [-6.85, -4.41, 9.89], [-7.77, -1.97, 11.4], [-5.33, -2.89, 11.4], [-7.78, -4.41, 12.3], [-5.34, -0.47, 12.3], [-9.3, -2.91, 13.82], [-6.85, -1.97, 13.84], [-9.28, -0.47, 14.71], [-6.84, -4.4, 14.71], [-7.82, -2.0, 16.24], [-5.37, -2.94, 16.35], [-7.76, -4.42, 17.09], [-5.36, -0.51, 17.17], [-2.89, -2.01, 6.67], [-10.22, -2.89, 6.62], [-2.85, -4.42, 7.35], [-0.42, -0.46, 7.44], [-4.4, -2.92, 9.04], [-1.95, -1.96, 8.98], [-4.41, -0.48, 9.88], [-11.72, -4.41, 9.89], [-2.9, -1.97, 11.4], [-10.2, -2.89, 11.4], [-2.91, -4.41, 12.3], [-0.47, -0.47, 12.29], [-4.43, -2.91, 13.83], [-1.99, -1.97, 13.84], [-4.42, -0.48, 14.76], [-11.71, -4.39, 14.71], [-2.92, -2.02, 16.27], [-10.23, -2.86, 16.38], [-2.96, -4.47, 17.06], [-0.48, -0.39, 17.08], [-7.76, -6.88, 6.67], [-5.36, -7.76, 6.62], [-7.72, -9.29, 7.35], [-5.28, -5.33, 7.44], [-9.27, -7.79, 9.04], [-6.82, -6.83, 8.98], [-9.28, -5.35, 9.88], [-6.85, -9.28, 9.89], [-7.77, -6.84, 11.4], [-5.33, -7.76, 11.4], [-7.79, -9.28, 12.29], [-5.34, -5.34, 12.29], [-9.3, -7.78, 13.83], [-6.86, -6.83, 13.83], [-9.29, -5.33, 14.76], [-6.87, -9.27, 14.69], [-7.83, -6.86, 16.25], [-5.37, -7.76, 16.26], [-7.81, -9.33, 17.08], [-5.35, -5.42, 17.1], [-12.62, -6.88, 6.67], [-10.22, -7.76, 6.62], [-12.59, -9.29, 7.35], [-10.15, -5.33, 7.44], [-4.4, -7.79, 9.04], [-11.69, -6.83, 8.98], [-4.41, -5.35, 9.88], [-11.72, -9.28, 9.89], [-12.64, -6.84, 11.4], [-10.2, -7.76, 11.4], [-12.65, -9.28, 12.3], [-10.21, -5.33, 12.3], [-4.42, -7.77, 13.81], [-11.71, -6.83, 13.84], [-4.4, -5.35, 14.72], [-11.69, -9.26, 14.7], [-12.64, -6.88, 16.26], [-10.22, -7.78, 16.42], [-12.67, -9.31, 17.02], [-10.22, -5.25, 17.16], [-8.2, -7.96, 29.27], [-5.6, -7.96, 29.24], [-6.91, -9.36, 27.32], [-14.06, -9.35, 27.05], [-5.67, -7.96, 25.3], [-7.9, -9.35, 24.99], [-14.18, -9.35, 23.25], [-6.65, -7.96, 22.95], [-8.0, -9.34, 21.29], [-5.39, -9.31, 20.72], [-6.71, -7.89, 18.82], [-9.14, -9.17, 19.19], [-3.33, -6.57, 29.27], [-10.47, -6.57, 29.24], [-11.78, -7.96, 27.32], [-9.19, -7.96, 27.05], [-10.54, -6.57, 25.3], [-12.77, -7.96, 24.99], [-9.29, -7.97, 23.29], [-11.53, -6.56, 22.98], [-12.94, -7.93, 21.25], [-10.35, -7.82, 21.0], [-11.69, -6.57, 19.1], [-4.18, -7.69, 18.7], [-3.33, -3.79, 29.27], [-10.47, -3.79, 29.24], [-11.78, -5.18, 27.32], [-9.19, -5.18, 27.05], [-10.54, -3.79, 25.3], [-3.03, -5.18, 24.99], [-9.3, -5.18, 23.26], [-11.51, -3.77, 22.94], [-3.11, -5.18, 21.32], [-10.27, -5.18, 20.85], [-1.96, -3.73, 19.17], [-4.21, -5.08, 19.24], [-8.2, -5.18, 29.27], [-5.6, -5.18, 29.24], [-6.91, -6.57, 27.32], [-4.32, -6.57, 27.05], [-5.67, -5.18, 25.3], [-7.9, -6.57, 24.99], [-4.43, -6.57, 23.29], [-6.66, -5.18, 22.92], [-8.05, -6.6, 21.25], [-5.45, -6.62, 20.95], [-6.87, -5.14, 19.34], [-8.89, -6.56, 18.79], [-3.33, -1.01, 29.27], [-0.73, -1.01, 29.24], [-2.04, -2.4, 27.32], [-9.19, -2.4, 27.05], [-0.8, -1.01, 25.3], [-3.03, -2.39, 24.99], [-9.29, -2.39, 23.3], [-1.79, -0.98, 22.95], [-3.2, -2.41, 21.25], [-10.33, -2.28, 21.0], [-2.04, -0.99, 19.19], [-4.12, -2.27, 18.72], [-8.2, -2.4, 29.27], [-5.6, -2.4, 29.24], [-6.91, -3.79, 27.32], [-4.32, -3.79, 27.05], [-5.67, -2.4, 25.3], [-7.9, -3.79, 24.99], [-4.43, -3.79, 23.28], [-6.66, -2.38, 22.98], [-8.07, -3.74, 21.27], [-5.48, -3.68, 20.94], [-6.72, -2.45, 18.86], [-9.17, -3.68, 19.02], [-13.07, -9.35, 29.27], [-10.47, -9.35, 29.24], [-6.91, -1.01, 27.32], [-4.32, -1.0, 27.05], [-10.54, -9.35, 25.3], [-7.9, -1.0, 24.99], [-4.43, -1.01, 23.27], [-11.52, -9.34, 22.93], [-8.02, -1.0, 21.27], [-5.42, -1.05, 20.87], [-11.71, -9.29, 19.29], [-8.86, -1.15, 18.94]], "largest_force_eV_per_A": 0.018}, "run_times": ["structure search with the learned potential PET-MAD and D3 (164 atoms): 203 s on 16 vCPUs (AMD EPYC).", "r²SCAN+rVV10 relaxation of a slab in our DFT code, 3 runs (80 to 164 atoms): 72 to 454 s each on 16 vCPUs (Intel Xeon).", "r²SCAN+rVV10 single point of a slab in our DFT code, 3 runs (80 to 164 atoms): 116 to 526 s each on 16 vCPUs (Intel Xeon)."]}